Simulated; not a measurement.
{"material": "amorphous Ta₇₇Y₂₃ oxide", "family": "amorphous high-κ oxides", "design": {"base": "Ta", "second": "Y", "second_percent": 23, "third": null, "third_percent": 0, "fourth": null, "fourth_percent": 0, "nitrogen": 0}, "nominal_atomic_percent": {"O": 69.42, "Ta": 23.55, "Y": 7.03}, "method": "One cell of this glass, which learned potentials quenched from the melt and DFT then relaxed. One cell's values scatter about the glass's. Springs kept the hot anions from pairing. So fast a quench leaves more disorder than a real glass has, and the composition may really crystallise or unmix. VASP then calculated the cells in r²SCAN+rVV10 at one k-point, without spin. A learned potential proposes how the ions follow a strain or a field, and directions in which it slides are pinned. That can leave one cell's modulus a fifth too high. The moduli are Voigt's averages, an upper bound. Neighbours are counted within 1.32 times the cation's usual distance to its three nearest anions, and their means are over the cations. The mean bond length averages each kind of bond's median. The formation energy is from the elements' crystals and molecules, with no correction. The electrons' responses are plain r²SCAN's. The spectrum is of independent electrons on a finer mesh, with the empty bands raised by HSE06's shift. Tauc's line is fitted where α is 30,000 to 200,000 per cm, and no gap is given where it ends well below the cells' lowest transitions. The index is at 633 nm, from ε∞ in a finite field, with that spectrum's dispersion.", "check_against_measurements": {"summary": "Against measurements on dense films and bulk glasses of oxides and oxynitrides, this method's mean error, and its root-mean-square error in a change, were: density 1% low and 5% (45 cases); Young's modulus 18% low and 21% (29 cases); index 1% high and 3% (34 cases); dielectric constant κ 3% low and 37% (76 cases); Tauc gap 13% low and 23% (31 cases, and 1 with no value). Over amorphous materials of all sorts, they were 1% high and 2% for 50 bond lengths, and 1% high and 13% for 53 coordination numbers. No formation energy or thermal conductivity was compared.", "properties": {"density": {"bar": "met", "least_change_taken_as_resolved": "12%"}, "Young's modulus": {"bar": "missed, with an error in a change of 21% (23% among films), against a bar of 11% and 64% for predicting no change", "least_change_taken_as_resolved": "26%"}, "refractive index": {"bar": "missed, with an error in a change of 4.1% among films, against a bar of 3.5% and 19% for predicting no change", "least_change_taken_as_resolved": "7%"}, "dielectric constant κ": {"bar": "missed, with an error in a change of 37% (45% among films), against a bar of 15% and 90% for predicting no change", "least_change_taken_as_resolved": "57%"}, "Tauc gap": {"bar": "missed, with an error in a change of 23%, against a bar of 9% and 39% for predicting no change", "least_change_taken_as_resolved": "26%"}, "mean bond length": {"bar": "missed, with an error in a change of 2.7% among films, against a bar of 2% and 22% for predicting no change", "least_change_taken_as_resolved": "4%"}, "mean coordination number": {"bar": "missed, with an error in a change of 13% (15% among films), against a bar of 10% and 69% for predicting no change", "least_change_taken_as_resolved": "17%"}}}, "atoms_in_the_cell": {"O": 68, "Ta": 23, "Y": 7}, "density_g_per_cm3": 7.504, "youngs_modulus_gpa": 109.846, "mean_coordination": 6.1, "mean_bond_length_angstrom": 2.074, "formation_energy_ev_per_atom": -3.22, "bulk_modulus_gpa": 91.277, "shear_modulus_gpa": 42.267, "failures": [], "structure_from_the_learned_potential": {"cubic_cell_side_angstrom": 10.981, "positions_angstrom": {"O": [[5.864, 8.794, 2.69], [1.381, 1.852, 3.798], [3.757, 7.777, 1.617], [8.72, 2.802, 0.437], [4.122, 6.795, 3.911], [2.969, 9.683, 3.986], [10.164, 0.568, 7.053], [0.764, 3.631, 9.81], [1.56, 7.799, 2.87], [2.175, 7.341, 6.266], [5.337, 2.246, 7.026], [7.09, 6.189, 5.642], [1.88, 7.248, 8.974], [9.167, 10.565, 4.292], [1.548, 3.577, 6.17], [8.973, 5.163, 3.663], [1.674, 10.479, 8.522], [4.689, 0.201, 5.141], [2.474, 4.533, 3.345], [10.241, 3.168, 7.779], [5.469, 2.719, 1.268], [0.01, 8.944, 6.799], [4.908, 9.627, 10.524], [2.251, 9.046, 10.962], [8.347, 8.141, 10.01], [7.952, 2.21, 8.396], [7.59, 2.914, 3.178], [2.728, 3.107, 1.1], [9.534, 7.538, 5.411], [10.394, 6.248, 10.38], [2.393, 0.749, 6.298], [6.494, 6.224, 3.292], [3.415, 0.903, 10.434], [10.737, 8.655, 0.174], [4.526, 4.894, 6.575], [2.507, 2.544, 8.462], [7.831, 5.159, 9.454], [7.073, 9.958, 7.985], [4.829, 7.368, 6.244], [3.745, 10.734, 1.858], [8.258, 5.126, 1.177], [7.235, 8.982, 4.787], [0.543, 5.658, 4.769], [4.403, 5.367, 1.744], [10.904, 4.031, 2.637], [5.17, 4.092, 4.072], [9.335, 10.94, 9.873], [4.898, 3.693, 9.394], [9.507, 10.261, 1.954], [3.888, 8.694, 8.28], [4.617, 0.145, 8.228], [7.571, 3.45, 5.881], [10.157, 2.84, 5.117], [2.699, 5.05, 8.156], [1.042, 10.577, 2.136], [4.985, 6.493, 8.879], [6.669, 0.335, 3.043], [3.943, 1.98, 3.555], [8.468, 7.898, 2.655], [1.856, 6.134, 0.796], [6.52, 6.99, 0.317], [0.694, 1.256, 10.855], [9.9, 1.793, 2.55], [7.372, 9.88, 0.914], [0.105, 5.763, 7.492], [7.597, 0.855, 6.237], [0.758, 10.667, 4.834], [6.371, 1.168, 9.958]], "Ta": [[1.05, 7.338, 10.581], [8.525, 6.25, 10.69], [9.127, 9.632, 0.093], [0.375, 6.953, 6.086], [5.37, 5.745, 5.067], [10.686, 0.323, 3.256], [0.798, 10.67, 6.829], [4.151, 3.484, 2.368], [2.503, 9.418, 1.903], [7.774, 9.792, 2.991], [2.632, 6.314, 2.581], [3.416, 10.213, 9.39], [8.994, 3.572, 2.281], [5.55, 7.089, 1.896], [6.426, 0.791, 8.093], [0.724, 3.641, 4.28], [0.977, 4.08, 7.894], [2.888, 0.549, 4.504], [8.845, 2.407, 6.543], [2.104, 2.297, 10.511], [8.292, 6.732, 4.163], [4.099, 3.456, 7.828], [3.584, 6.842, 7.736]], "Y": [[6.799, 3.364, 10.451], [6.078, 8.29, 9.353], [6.151, 1.988, 4.652], [9.903, 2.076, 9.789], [8.694, 9.706, 6.298], [5.603, 0.312, 0.934], [4.938, 9.034, 4.785]]}}, "structure_relaxed_by_dft": {"cubic_cell_side_angstrom": 10.912, "positions_angstrom": {"O": [[5.616, 8.782, 2.716], [1.484, 1.433, 3.704], [3.49, 7.667, 1.764], [8.897, 2.823, 0.411], [4.064, 6.638, 3.935], [2.874, 9.377, 3.944], [10.306, 0.825, 7.267], [0.914, 3.743, 9.574], [1.151, 7.737, 2.074], [2.178, 7.945, 6.589], [5.459, 2.027, 6.957], [7.1, 6.218, 5.641], [1.933, 6.999, 9.37], [8.76, 10.663, 4.15], [1.405, 3.593, 5.831], [8.839, 5.203, 3.59], [1.694, 10.454, 8.519], [4.834, 10.874, 5.06], [2.444, 4.308, 3.399], [10.158, 3.44, 7.656], [5.448, 2.716, 1.23], [10.706, 8.925, 7.033], [4.762, 9.544, 10.668], [2.249, 9.207, 10.878], [8.265, 8.067, 9.994], [7.944, 2.286, 8.385], [7.771, 2.714, 3.145], [2.718, 3.032, 1.116], [9.609, 7.626, 5.206], [10.22, 6.144, 10.762], [2.339, 0.451, 5.988], [6.414, 6.3, 3.311], [3.496, 1.003, 10.366], [10.643, 8.676, 0.062], [4.728, 4.324, 6.251], [2.471, 2.487, 8.187], [7.759, 5.208, 9.441], [7.083, 9.817, 7.91], [4.627, 6.929, 6.361], [3.505, 0.007, 2.129], [7.865, 4.932, 1.205], [7.143, 8.796, 4.7], [1.238, 6.565, 4.371], [4.278, 5.339, 1.759], [10.869, 4.307, 2.749], [5.4, 4.064, 3.817], [9.205, 0.018, 9.761], [4.923, 3.588, 9.299], [9.273, 10.398, 1.879], [3.988, 8.744, 8.3], [4.704, 0.155, 8.302], [7.561, 3.488, 5.771], [10.12, 2.565, 5.069], [2.862, 4.984, 7.782], [0.828, 10.306, 2.194], [4.869, 6.5, 9.055], [6.457, 0.385, 2.915], [4.062, 2.024, 3.69], [8.372, 7.893, 2.502], [1.757, 5.67, 1.015], [6.387, 6.982, 0.409], [0.773, 1.329, 10.726], [10.284, 2.004, 2.633], [7.192, 9.781, 0.835], [0.337, 5.864, 7.119], [7.694, 0.857, 6.277], [0.17, 10.335, 4.951], [6.471, 1.117, 9.985]], "Ta": [[0.942, 7.14, 0.068], [8.302, 6.239, 10.796], [9.03, 9.623, 0.063], [0.538, 7.319, 5.973], [5.422, 5.585, 5.063], [10.492, 0.246, 3.295], [0.791, 10.599, 6.856], [4.171, 3.503, 2.368], [2.41, 9.385, 1.838], [7.52, 9.75, 2.874], [2.35, 6.215, 2.776], [3.376, 10.2, 9.417], [9.017, 3.619, 2.245], [5.336, 7.04, 1.956], [6.509, 0.742, 8.111], [0.746, 3.161, 4.01], [1.048, 4.129, 7.62], [3.176, 0.373, 4.256], [8.826, 2.476, 6.524], [2.156, 2.407, 10.376], [8.229, 6.818, 4.108], [4.181, 3.252, 7.702], [3.435, 6.892, 8.005]], "Y": [[6.853, 3.33, 10.42], [6.036, 8.333, 9.436], [6.222, 1.965, 4.606], [9.945, 2.085, 9.592], [8.654, 9.672, 6.156], [5.423, 0.396, 0.924], [4.794, 8.691, 4.94]]}}, "run_times": ["melt and quench on the learned potential PET-MAD-S 1.6, 6 runs (98 atoms): 3,336 to 4,563 s each on 4 vCPUs (Intel Xeon).", "r²SCAN+rVV10 relaxation in VASP, 6 runs (98 atoms): 467 to 918 s each on 16 vCPUs (AMD EPYC, Intel Xeon).", "r²SCAN response to a field in VASP, 4 runs (98 atoms): 1,255 to 2,391 s each on 16 vCPUs (AMD EPYC, Intel Xeon).", "r²SCAN+rVV10 force constants in VASP, 4 runs (98 atoms): 394 to 748 s each on 16 vCPUs (AMD EPYC, Intel Xeon).", "r²SCAN+rVV10 elastic constants in VASP, 6 runs (98 atoms): 728 to 3,315 s each on 16 vCPUs (AMD EPYC, Intel Xeon).", "HSE06 levels in VASP, 4 runs (98 atoms): 221 to 450 s each on 16 vCPUs (AMD EPYC, Intel Xeon).", "r²SCAN optical spectrum in VASP, 4 runs (98 atoms): 665 to 1,255 s each on 16 vCPUs (AMD EPYC, Intel Xeon)."]}